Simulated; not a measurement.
{"material": "amorphous Hf₅₅Sr₄₅ oxide", "family": "amorphous high-κ oxides", "design": {"base": "Hf", "second": "Sr", "second_percent": 45, "third": null, "third_percent": 0, "fourth": null, "fourth_percent": 0, "nitrogen": 0}, "nominal_atomic_percent": {"Hf": 21.57, "O": 60.78, "Sr": 17.65}, "method": "One cell of this glass, which learned potentials quenched from the melt and DFT then relaxed. One cell's values scatter about the glass's. Springs kept the hot anions from pairing. So fast a quench leaves more disorder than a real glass has, and the composition may really crystallise or unmix. VASP then calculated the cells in r²SCAN+rVV10 at one k-point, without spin. A cell counts as relaxed if no force is over 0.15 eV/Å. A learned potential proposes how the ions follow a strain or a field, and directions in which it slides are pinned. That can leave one cell's modulus a fifth too high. The moduli are Voigt's averages, an upper bound. Neighbours are counted within 1.32 times the cation's usual distance to its three nearest anions, and their means are over the cations. The mean bond length averages each kind of bond's median. The formation energy is from the elements' crystals and molecules, whose runs had their own cutoff and k-meshes, with no correction. The electrons' responses are plain r²SCAN's. The spectrum is of independent electrons on a finer mesh, with the empty bands raised by HSE06's shift. Tauc's line is fitted where α is 30,000 to 200,000 per cm, and no gap is given where it ends well below the cells' lowest transitions. The index is at 633 nm, from ε∞ in a finite field, with that spectrum's dispersion.", "check_against_measurements": {"summary": "Against measurements on dense films and bulk glasses of oxides and oxynitrides, this method's mean error, and its root-mean-square error in a change, were: density 1% low and 5% (45 cases); Young's modulus 18% low and 21% (29 cases); index 1% high and 3% (34 cases); dielectric constant κ 3% low and 37% (76 cases); Tauc gap 13% low and 23% (31 cases, and 1 with no value). Over amorphous materials of all sorts, they were 1% high and 2% for 50 bond lengths, and 1% high and 13% for 53 coordination numbers. No formation energy or thermal conductivity was compared.", "properties": {"density": {"bar": "met", "least_change_taken_as_resolved": "12%"}, "Young's modulus": {"bar": "missed, with an error in a change of 21% (23% among films), against a bar of 11% and 64% for predicting no change", "least_change_taken_as_resolved": "26%"}, "refractive index": {"bar": "missed, with an error in a change of 4.1% among films, against a bar of 3.5% and 19% for predicting no change", "least_change_taken_as_resolved": "7%"}, "dielectric constant κ": {"bar": "missed, with an error in a change of 37% (45% among films), against a bar of 15% and 90% for predicting no change", "least_change_taken_as_resolved": "57%"}, "Tauc gap": {"bar": "missed, with an error in a change of 23%, against a bar of 9% and 39% for predicting no change", "least_change_taken_as_resolved": "26%"}, "mean bond length": {"bar": "missed, with an error in a change of 2.7% among films, against a bar of 2% and 22% for predicting no change", "least_change_taken_as_resolved": "4%"}, "mean coordination number": {"bar": "missed, with an error in a change of 13% (15% among films), against a bar of 10% and 69% for predicting no change", "least_change_taken_as_resolved": "17%"}}}, "atoms_in_the_cell": {"Hf": 22, "O": 62, "Sr": 18}, "density_g_per_cm3": 7.042, "youngs_modulus_gpa": 91.259, "mean_coordination": 6.2, "mean_bond_length_angstrom": 2.32, "formation_energy_ev_per_atom": -3.536, "bulk_modulus_gpa": 79.277, "shear_modulus_gpa": 34.881, "failures": [], "structure_from_the_learned_potential": {"cubic_cell_side_angstrom": 11.557, "positions_angstrom": {"Hf": [[2.288, 7.451, 5.737], [9.926, 7.184, 9.603], [1.114, 4.406, 1.226], [4.966, 5.179, 5.572], [6.579, 8.113, 2.599], [5.579, 8.158, 5.63], [9.077, 1.352, 8.761], [4.566, 7.526, 11.289], [2.822, 11.024, 10.814], [9.53, 2.107, 2.016], [10.559, 10.92, 10.91], [1.878, 4.185, 5.087], [3.293, 3.106, 10.95], [7.539, 4.626, 7.68], [11.474, 9.932, 7.485], [5.409, 6.971, 8.453], [10.088, 2.839, 6.157], [0.21, 6.405, 3.118], [9.294, 6.792, 1.503], [4.481, 2.214, 5.471], [11.013, 9.486, 3.756], [8.451, 10.626, 1.718]], "O": [[4.037, 6.783, 6.796], [9.803, 6.304, 3.668], [9.752, 2.277, 4.036], [3.952, 1.058, 6.918], [7.992, 3.18, 9.003], [8.973, 1.278, 6.639], [2.799, 2.355, 4.343], [9.923, 8.465, 8.025], [11.541, 6.199, 9.324], [5.217, 2.511, 11.288], [6.478, 6.278, 6.594], [4.749, 7.962, 1.77], [6.137, 7.907, 10.145], [6.037, 5.162, 8.959], [4.408, 11.291, 9.679], [3.602, 11.508, 1.181], [9.368, 10.544, 3.563], [3.136, 5.841, 4.574], [5.427, 0.92, 4.29], [1.04, 5.812, 6.148], [10.083, 1.412, 10.505], [2.198, 1.45, 10.808], [10.606, 2.775, 8.128], [2.877, 3.395, 1.479], [3.654, 7.029, 9.437], [0.881, 10.615, 0.142], [11.335, 2.859, 1.299], [10.637, 8.81, 10.608], [5.889, 8.82, 7.497], [1.621, 10.533, 9.104], [0.831, 4.485, 3.41], [10.756, 9.289, 5.699], [5.289, 3.942, 3.973], [3.484, 3.985, 6.34], [10.213, 11.058, 8.767], [6.037, 3.492, 6.486], [0.541, 2.962, 5.957], [1.469, 8.479, 7.28], [1.079, 7.919, 4.181], [7.751, 0.947, 2.149], [0.957, 10.642, 3.261], [10.24, 0.199, 1.313], [3.778, 8.946, 5.236], [8.953, 6.262, 11.157], [3.147, 8.981, 11.263], [4.628, 5.592, 0.085], [10.954, 5.601, 1.321], [8.932, 4.429, 6.062], [8.434, 3.624, 1.492], [8.455, 8.562, 1.916], [7.333, 0.426, 9.055], [5.762, 6.725, 4.163], [1.49, 4.296, 10.835], [6.438, 10.093, 1.765], [3.312, 3.243, 9.017], [8.553, 10.503, 11.262], [8.784, 6.018, 8.328], [6.547, 9.285, 4.346], [11.022, 8.16, 2.178], [1.829, 6.347, 1.753], [7.349, 6.283, 1.961], [0.803, 11.478, 6.682]], "Sr": [[1.432, 1.593, 8.325], [10.458, 3.921, 10.417], [0.859, 0.959, 4.7], [7.835, 9.666, 8.926], [6.158, 0.1, 11.288], [7.878, 4.649, 3.741], [1.256, 0.958, 1.521], [1.408, 8.183, 9.853], [1.869, 8.874, 1.72], [4.995, 2.186, 2.202], [4.511, 10.517, 3.227], [5.47, 2.058, 8.665], [2.183, 5.233, 8.468], [6.888, 4.682, 11.273], [10.17, 6.747, 6.313], [7.8, 0.346, 4.741], [4.11, 5.61, 2.411], [3.545, 10.348, 7.538]]}}, "structure_relaxed_by_dft": {"cubic_cell_side_angstrom": 11.527, "positions_angstrom": {"Hf": [[2.407, 7.536, 5.641], [9.8, 6.893, 9.512], [1.062, 4.418, 1.275], [4.991, 5.192, 5.489], [6.533, 8.054, 2.441], [5.711, 8.156, 5.527], [8.917, 1.361, 8.75], [4.337, 7.333, 11.125], [2.681, 10.935, 10.698], [9.5, 2.089, 2.199], [10.332, 11.094, 10.963], [1.91, 4.246, 5.086], [3.372, 3.204, 11.041], [7.496, 4.607, 7.553], [11.477, 10.102, 7.475], [5.467, 6.951, 8.341], [10.158, 2.75, 6.257], [0.15, 6.453, 3.164], [9.41, 7.061, 1.069], [4.47, 2.246, 5.412], [11.009, 9.449, 3.822], [8.404, 10.566, 1.855]], "O": [[4.172, 6.878, 6.639], [9.948, 6.544, 4.103], [9.972, 2.208, 4.15], [3.917, 1.049, 6.852], [7.935, 3.223, 8.971], [8.777, 1.361, 6.703], [2.768, 2.431, 4.371], [10.436, 8.494, 8.378], [11.424, 5.942, 9.089], [5.267, 2.453, 11.317], [6.533, 6.229, 6.422], [4.696, 7.808, 1.569], [6.012, 7.784, 10.154], [5.97, 5.116, 8.843], [4.324, 11.158, 9.626], [3.365, 11.081, 1.106], [9.41, 10.566, 3.66], [3.211, 5.849, 4.497], [5.46, 0.974, 4.253], [1.208, 5.919, 6.168], [9.819, 1.466, 10.611], [2.262, 1.422, 10.818], [10.597, 2.63, 8.227], [2.754, 3.343, 1.526], [3.617, 6.965, 9.192], [0.686, 10.541, 11.464], [11.213, 2.86, 1.34], [9.977, 8.223, 11.05], [6.056, 8.796, 7.418], [1.556, 10.609, 8.851], [0.799, 4.522, 3.448], [10.742, 9.238, 5.781], [5.345, 3.962, 3.94], [3.547, 4.026, 6.339], [10.05, 11.04, 8.863], [6.076, 3.491, 6.453], [0.633, 3.102, 6.104], [1.611, 8.68, 7.081], [1.187, 7.972, 4.104], [7.764, 0.873, 2.429], [0.948, 10.654, 3.288], [10.165, 0.231, 1.405], [3.915, 8.996, 5.133], [9.039, 5.741, 10.982], [2.933, 8.799, 11.024], [4.354, 5.32, 11.438], [10.761, 5.616, 1.498], [9.064, 4.4, 6.181], [8.127, 3.46, 1.84], [8.481, 8.564, 2.127], [7.225, 0.345, 9.065], [5.862, 6.747, 4.001], [1.465, 4.284, 10.848], [6.381, 10.04, 1.703], [3.351, 3.191, 9.079], [8.442, 10.474, 11.335], [8.418, 6.374, 8.186], [6.608, 9.329, 4.244], [11.028, 8.194, 2.158], [1.792, 6.311, 1.694], [7.418, 6.382, 1.625], [0.182, 0.33, 6.627]], "Sr": [[1.535, 1.633, 8.255], [10.541, 3.777, 10.413], [0.785, 1.094, 4.594], [7.896, 9.543, 9.022], [6.003, 11.479, 11.238], [8.063, 5.042, 3.744], [1.299, 0.963, 1.474], [1.26, 8.088, 9.524], [1.88, 8.874, 1.667], [5.887, 2.351, 2.239], [4.482, 10.573, 3.216], [5.43, 2.069, 8.645], [2.201, 5.095, 8.414], [6.881, 4.651, 11.17], [10.391, 6.778, 6.441], [7.741, 0.176, 4.911], [4.07, 5.499, 2.338], [3.717, 10.261, 7.495]]}}, "run_times": ["melt and quench on the learned potential PET-MAD-S 1.6 (with VASP's single points, to correct its pressure), 6 runs (102 atoms): 7,573 to 14,266 s each on 4 vCPUs (AMD EPYC).", "r²SCAN+rVV10 relaxation in VASP, 6 runs (102 atoms): 476 to 3,308 s each on 16 vCPUs (AMD EPYC, Intel Xeon).", "r²SCAN response to a field in VASP, 4 runs (102 atoms): 939 to 2,417 s each on 16 vCPUs (AMD EPYC, Intel Xeon).", "r²SCAN+rVV10 force constants in VASP, 4 runs (102 atoms): 821 to 1,479 s each on 16 vCPUs (AMD EPYC).", "r²SCAN+rVV10 elastic constants in VASP, 6 runs (102 atoms): 1,152 to 2,252 s each on 16 vCPUs (AMD EPYC).", "HSE06 levels in VASP, 4 runs (102 atoms): 318 to 420 s each on 16 vCPUs (AMD EPYC).", "r²SCAN optical spectrum in VASP, 4 runs (102 atoms): 545 to 1,596 s each on 16 vCPUs (AMD EPYC, Intel Xeon)."]}